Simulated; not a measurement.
{"formula": "ReOF3", "space_group": "P4_2/mnm", "property": "optical response and colour of a metal", "method": {"name": "r²SCAN+rVV10", "program": "dft", "known_error": "In our tests on 21 metals, its reflectance near 633 nm missed the measured one by 4 percentage points in the median, but by 19 to 28 in copper, TiN and AuAl₂, and in an earlier test by 38 in VN."}, "notes": ["The spectrum is that of independent particles, without local fields or spin–orbit coupling. The free electrons' damping isn't calculated, but taken as 0.1 eV. The transitions between bands are smeared by 0.1 eV, and their lifetimes, which would smooth peaks and dips, are left out.", "The lowest plasmon is taken as the first energy at which ε₁ rises through zero with an ε₂ under 2, or under 5 if that zero is sharp. The strongest peak of energy loss can lie far higher."], "caution": "Some of these results are doubtful; see the notes after them.", "values": {"unscreened_plasma_energy_of_free_electrons_eV": 3.75, "least_unscreened_plasma_energy_over_polarisations_eV": 0.03, "polarisation_of_plasmon_and_onset": "along c", "lowest_plasmon_eV": 2.55, "interband_onset_eV": null, "width_of_clear_window_above_plasmon_eV": 0.7, "reflectance_percent": {"450 nm": 15, "550 nm": 36, "633 nm": 36, "650 nm": 36}, "permittivity_at_633_nm": {"ε1": 0.59, "ε2": 0.52}, "dip_in_reflectance": {"wavelength_nm": 470, "reflectance_percent": 13}, "interband_ε2": {"0.5 eV": 0.15, "0.75 eV": 0.17, "1 eV": 0.06, "1.25 eV": 1.6, "1.5 eV": 7.4, "2 eV": 0.32, "3 eV": 0.45, "5 eV": 1.9}, "colour_CIELAB": {"L*": 65, "a*": -6, "b*": 30, "C*": 31}, "sunlight_absorbed_by_an_opaque_piece_percent": 57, "daylight_through_a_10_nm_film_percent": 83, "width_of_hyperbolic_range_eV": 1.05, "absorption_of_a_small_sphere_in_water_um2_per_um3": {"400 to 700 nm": 17, "700 to 1350 nm": 6.8}, "mean_interband_ε2_from_800_to_2500_nm": 2.5}, "structure": {"cell": {"a": 8.145, "c": 3.698}, "sites": [["Re", "4f", 0.1116, 0.1116, 0], ["O", "4g", 0.389, 0.611, 0], ["F", "4g", 0.1389, 0.8611, 0], ["F", "8i", 0.1045, 0.3383, 0]], "relaxed_in": "r²SCAN+rVV10", "starting_structure": "a guess, made by putting other elements into another crystal's structure, and relaxing or resizing it with learned potentials"}, "ground_state": {"method": "r²SCAN+rVV10", "program": "dft", "energy_above_hull_meV_per_atom": 25, "magnetic_order": "none"}, "notes_on_the_results": {"notes": ["A reflectance is a flat surface's at normal incidence, and the colour is that of its mirror reflection in daylight. They and ε are means over polarisations. The film is free-standing, and the sunlight is AM1.5G. The sphere is far smaller than the wavelength, and a value for a range is a mean over photon energy. The dip is the lowest clear local minimum from 390 to 750 nm, and its place is only rough.", "The crystal is so anisotropic that the film is calculated from the whole tensor of ε, and not from its mean. The film's value is the daylight that passes through flat grains which are much wider than the wavelength, averaged over all their orientations, for unpolarised light that falls face on. A single crystal 10 nm thick would pass 68 to 93%, depending on its orientation. A film whose grains are far smaller than its thickness would pass 80%, by Bruggeman's effective medium. We haven't tested either model of the grains against a measured film, and grains of a size between them can give a value outside both.", "The free electrons' plasma energy is 3.75 eV (0.0 across c and 6.5 along c). The plasmon is given for light polarised along c, where the crystal conducts best. With the transitions between bands, the lowest plasmon lies at 2.55 eV, where that polarisation's ε₁ rises through zero and ε₂, with the free electrons' part, is 0.46. By axis, the lowest plasmons are: 1.66 eV across c and 2.55 eV along c.", "Up to 8 eV, the mean ε₂ of the transitions between bands has local peaks of 14 at 1.4 eV, 27 at 3.4 eV and 2.7 at 5.7 eV. For light polarised along c, the ε₂ of the transitions between bands is already over 1 at 0.3 eV, the lowest energy that is looked at, so no onset is given. But it falls under 1 higher up. Counting only energies below 5 eV, it stays there longest from 0.40 eV, and that stretch ends at 3.25 eV. It stays under 1 from the plasmon up to 3.25 eV, which is a clear window of 0.70 eV.", "At 633 nm, by axis, ε is 3.6 + 0.31i across c and −5.5 + 0.95i along c. Depending on the polarisation, it reflects 10% across c and 88% along c, a contrast of 79 points by the unrounded values.", "Between 0.5 and 5 eV, a small sphere of it in water absorbs with its most prominent peak at 3.77 eV, where its cross-section for each volume is 408 μm² per μm³ and ε is −3.4 + 0.66i for the polarisation that absorbs most. The sphere's plasmon needs ε₁ near −3.5 and a small ε₂.", "From 0.3 eV, the lowest energy that is looked at, to 1.35 eV the crystal is hyperbolic: ε₁ is negative for one polarisation and positive for another, and in both larger in size than ε₂. The loss matters least at 1.23 eV, where ε is 15 + 1.3i across c and −23 + 2.3i along c. Its upper end is set by the positive ε₁, and just beyond it ε is 16 + 17i across c. The next widest such range is from 1.68 to 2.49 eV.", "Local fields would change ε most for light polarised perpendicular to its chains. Its free electrons move almost only along one direction. Such a metal often opens a gap by a Peierls distortion, which needs a larger cell or less symmetry than the relaxation allows.", "Along the direction that has next to no free electrons, ε₁ is negative near 1.6 eV, just above a strong transition between bands. Local fields would move that resonance up, and its lifetime, which the smearing here gives no far tail, would weaken it. So a contrast, a colour or a hyperbolic range that rests on it is unreliable.", "The remaining notes are on the crystal's structure and ground state.", "In our runs, under 1% of the halogen-rich crystals that began from a measured structure were metals without moments. So the real crystal may distort, split its valences or take moments, and have a gap, though HSE06 seldom opened one in such a metal's own structure.", "Spin–orbit coupling takes the ground state's density of states at the Fermi level from 0.25 to 0.19 per eV per atom."]}, "run_times": {"this_property": ["r²SCAN+rVV10 single point with independent-particle optics (20 atoms, 252 k-points, 63-point k-mesh for the optics, 187 bands, k·p interpolation between the k-points): 46 s on 16 vCPUs (Intel Xeon)."]}}